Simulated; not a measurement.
{"formula": "CoGa2O4", "space_group": "Imma", "property": "the gap and the moments in HISS, a hybrid with two range separations", "method": {"name": "a middle-range hybrid, starting from the crystal as relaxed in r²SCAN+U (U = 2.3 eV on Co)", "program": "dft", "run_in": "HISS", "in_general": "HISS has exact exchange only at middle range (Lucero et al., 2012). Spin–orbit coupling and zero-point motion are left out. Allowing for those, in our tests it usually beat HSE06 in main-group semiconductors above 1.5 eV (tetrahedral ones mostly within 0.3), copper and silver halides, and wide-gap ionic crystals, though there it stays too narrow. Narrower gaps were too wide, and transition-metal oxides' by up to 3 eV. The DFT code gives the levels and the moments, and our own scripts find the band edges among them.", "caveats": ["The authors of HISS fitted its three parameters partly to the band gaps of a small set of solids, and this crystal may have been among them.", "The real crystal is a cubic spinel with somewhat over half its Co on octahedral sites, mixed with Ga, and the rest on tetrahedral ones. This is an ordered model with all of it on octahedral sites, in Imma, whose a and b axes lie at 45° to the cube's."]}, "notes": ["The DFT code calculated the crystal as relaxed in r²SCAN+U, with no atom moved and in its magnetic order, in HISS, which has exact exchange only at middle range, on PBE: at most 36%, where two electrons are 0.8 Å apart, and none where they meet or are far apart."], "structure": {"cell": {"a": 5.794, "b": 5.935, "c": 8.356}, "sites": [["Co", "4c", 0.25, 0.25, 0.25], ["Ga", "4a", 0, 0, 0], ["Ga", "4e", 0, 0.25, 0.6345], ["O", "8h", 0, 0.0043, 0.235], ["O", "8i", 0.2349, 0.25, 0.9978]], "relaxed_in": "r²SCAN+U (U = 2.3 eV on Co)", "starting_structure": "a calculated one from the Alexandria database"}, "values": {"band_gap_by_HISS_in_eV": 3.82, "excess_of_the_least_direct_gap_over_the_band_gap_by_HISS_in_eV": 0}, "notes_on_the_results": {"notes": ["Band gap (HISS): 3.82 eV, direct. That is in the zone of the magnetic cell, which is twice as large as the crystal's primitive cell and folds its bands. r²SCAN+U's own gap is 1.70 eV, and direct.", "Moments in HISS: Co 2.62 (2.59 before) μB, with a net moment of 0.00 μB per formula unit."]}, "run_times": {"this_calculation": ["HISS single point with band energies (28 atoms, 24 k-points, bands at 4 k-points, spin-polarised): 17 min on 16 vCPUs (Intel Xeon)."]}}